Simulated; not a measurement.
{"formula": "Ag2Ga2TeSe3", "space_group": "C2", "property": "spontaneous polarisation and its reversal", "method": {"name": "r²SCAN+rVV10, with a search for a non-polar structure from which the Berry phase could be followed, at 0 K", "program": "The DFT code, with our own scripts for that search", "known_error": "The error of these figures isn't known, since our tests against measurement counted no such run."}, "notes": ["Of five far references that were found, DFT was given only the one that a learned potential, PET-OMat, chose after relaxing each itself. No value here is the potential's.", "The search can miss a real ferroelectric, as in our tests it did NaNO₂, which reverses by turning its groups.", "The values leave out spin–orbit coupling.", "The remaining notes are on the crystal's structure and ground state.", "r²SCAN+rVV10 puts Cu's and Ag's filled d levels too high, so such a compound's gap is typically 0.6 to 1.1 eV too narrow, and can close."], "caution": "Some of these results are doubtful; see the notes after them.", "values": {"spontaneous_polarisation_μC_per_cm2": null, "switching_barrier_upper_bound_meV_per_atom": null, "polar_well_depth_upper_bound_meV_per_atom": null, "ideal_switching_field_upper_bound_MV_per_cm": null}, "structure": {"cell": {"a": 12.629, "b": 6.01, "c": 6.144, "beta": 117.71}, "sites": [["Ag", "4c", 0.1343, 0, 0.8754], ["Ga", "4c", 0.1276, 0.4748, 0.3867], ["Te", "2a", 0, 0.7146, 0], ["Se", "2b", 0, 0.2561, 0.5], ["Se", "4c", 0.251, 0.2306, 0.286]], "relaxed_in": "r²SCAN+rVV10", "starting_structure": "a calculated one from the Materials Project"}, "ground_state": {"method": "r²SCAN+rVV10", "program": "dft", "energy_above_hull_meV_per_atom": 12, "magnetic_order": "none"}, "notes_on_the_results": {"notes": ["This run failed a check, so its figures are only in these notes, as calculated, and aren't given as values. The non-polar structure that was found is so distant that, without a firm path to it, it says little of the polar well.", "No polarisation or barrier is given. The reference is a non-polar structure halfway to the reversed crystal, but it has no gap, or one under 0.15 eV, in r²SCAN+rVV10 (whose gaps are usually too narrow). Each atom is taken straight to a nearby place of its kind in the reversed copy, so routes on which a group turns far, and most on which layers slide, aren't tried.", "Relaxed with its symmetry held, the reference has space group Immm, and came out 527 meV per atom above the crystal.", "With its own axes and origin, it has a = 4.641 Å, b = 5.791 Å and c = 13.482 Å, with Ag at 4i (0, 0, 0.1192), Ga at 4i (0, 0, 0.3734), Te at 2b (0, 0.5, 0.5), Se at 2d (0.5, 0, 0.5) and Se at 4j (0.5, 0, 0.2116).", "The reference lies so high that it says little of how firmly the crystal is polar, and no depth is given for the polar well.", "The search found only far references, which take a large shear, or a shift of over 1.2 Å for some atom or 0.56 Å as a root mean square. A real crystal may well not switch by so long a route."]}, "run_times": {"this_property": ["The learned potential PET-OMat, screening of polarisation-switching paths (8 atoms, 5 paths): 16 s on 4 vCPUs (Intel Xeon).", "r²SCAN+rVV10 relaxation, 3 runs (8 atoms): from 14 s (120 k-points, 14 steps) to 21 s (480 k-points, 6 steps) on 16 vCPUs (AMD EPYC), summing to 50 s.", "Together these used 14 vCPU-minutes."]}}